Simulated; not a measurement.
{"formula": "Ba3Al2P4", "space_group": "Pnma", "property": "surface energy and band edges", "of": {"face": "(0 0 1)", "termination": "P, with 2 Al at 0.74 Å beneath it as cut"}, "method": {"name": "r²SCAN+rVV10 on a slab, with HSE06 for the band edges that are marked so", "program": "dft", "known_error": "In our tests on ten faces, ionisation energies were on average 0.4 eV off in HSE06 and 0.8 in r²SCAN, and up to 1.1 and 1.7 too low (MgO), and seven faces' affinities 0.3 and 0.4 eV off on average, and up to 0.9 and 1.2; the surface energy is untested."}, "notes": ["The cut isn't flat, but goes round some atoms.", "The cut breaks 9.6 Ba–P (3.16 to 3.52 Å) and 4.8 Al–P (2.44 Å) bonds per nm², besides 4.8 Ba–P (4.07 Å) contacts, for the two new faces together.", "The slab is bare and stoichiometric. A learned potential (PET-OMat) chose its cut and starting positions, from which r²SCAN+rVV10 relaxed it, with its middle held. A reconstruction may have been missed.", "The remaining notes are on the crystal's structure and ground state.", "The gap in r²SCAN+rVV10 is typically 20 to 30% too narrow, by our tests."], "structure": {"cell": {"a": 7.264, "b": 11.532, "c": 11.602}, "sites": [["Ba", "4c", 0.0963, 0.25, 0.2341], ["Ba", "8d", 0.0784, 0.0772, 0.8614], ["Al", "8d", 0.0582, 0.125, 0.536], ["P", "4c", 0.3074, 0.25, 0.4721], ["P", "4c", 0.4096, 0.25, 0.8308], ["P", "8d", 0.1531, 0.5568, 0.6128]], "relaxed_in": "r²SCAN+rVV10", "starting_structure": "a calculated one from the Materials Project", "slab": {"atoms": 72, "thickness_A": 23.2, "surface_cell": {"a": 7.26, "b": 11.53, "gamma": 90.0}}}, "values": {"surface_energy_J_per_m2": 0.91, "ionisation_energy_eV": 5.01, "electron_affinity_eV": 3.45, "ionisation_energy_hse06_eV": 5.24, "electron_affinity_hse06_eV": 3.24, "gap_at_face_eV": 1.56, "tensile_surface_stress_averaged_over_directions_N_per_m": -0.3, "outer_atoms_move_out_from_slab_middle_A": {"P": -0.09}}, "ground_state": {"method": "r²SCAN+rVV10", "program": "dft", "energy_above_hull_meV_per_atom": 0, "magnetic_order": "none"}, "notes_on_the_results": {"notes": ["Another cut of this face gives 0.82 J/m².", "The remaining notes are on the crystal's structure and ground state.", "An estimate puts this formula's other structure higher. It rests on a stored DFT result in the DFT code's r²SCAN, shifted by a fit to the scale of the DFT code's r²SCAN+rVV10. Only the shift depends on a structure that a learned potential relaxed."]}, "run_times": {"this_property": ["The learned potential PET-OMat, first guess at the structure, which DFT may not use (36 atoms): 11 s on 4 vCPUs (AMD EPYC).", "The learned potential PET-OMat, screening and relaxations of candidate slabs, 4 runs: from 51 s (at most 128 atoms, 1 face) to 7.9 min (at most 128 atoms, 13 faces) on 16 vCPUs, summing to 12 min.", "r²SCAN+rVV10 relaxation in a fixed cell, 10 runs (cell with vacuum): from 25 s (36 atoms, 6 k-points, 5 steps) to 90 s (108 atoms, 4 k-points, 6 steps) on 16 vCPUs (AMD EPYC), summing to 7.6 min.", "r²SCAN+rVV10 single point, 17 runs: from 12 s (36 atoms, 18 k-points) to 64 s (108 atoms, 6 k-points, cell with vacuum) on 16 vCPUs (AMD EPYC), summing to 8.2 min.", "r²SCAN+rVV10 single point (36 atoms, 4 k-points, cell with vacuum): 35 s on 4 vCPUs (AMD EPYC).", "r²SCAN+rVV10 single point with band energies, 7 runs: from 9 s (36 atoms, 12 k-points, bands at 1 k-point) to 2.4 min (108 atoms, 6 k-points, bands at 14 k-points, cell with vacuum) on 16 vCPUs (AMD EPYC), summing to 11 min.", "HSE06 single point with band energies (36 atoms, 8 k-points, bands at 1 k-point): 32 s on 32 vCPUs (AMD EPYC).", "HSE06 single point, 5 runs (cell with vacuum): from 39 s (36 atoms, 4 k-points) to 1.9 min (72 atoms, 2 k-points) on 16 vCPUs (AMD EPYC), summing to 6.8 min.", "Together these used 12 vCPU-hours.", "These runs were for 5 cuts of its faces together."]}}